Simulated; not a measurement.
{"material": "amorphous SiO₂/largely crystalline HfO₂ with an oxide layer of 50% Dy and 50% Po", "family": "dipole layers between amorphous silica and largely crystalline hafnia", "design": {"dopant": "Dy", "codopant": "Po", "share": 50}, "added_cations_1e14_per_cm2": {"Dy": 3.63, "Po": 3.63}, "method": "Learned potentials made this structure. NEP89 quenched the two films, and PET-MAD relaxed them, and then, with every mass set to 25 u, melted the middle of the stack at 5000 K, held it at 3200 K for 4.5 ps, cooled it to 1400 K in 9 ps and then to 100 K, and relaxed it. r²SCAN in our DFT code at 500 eV (PAW, Γ point, dipole correction) then relaxed it for up to 12 steps, towards 0.12 eV/Å. Atoms tagged 0 stayed where the potentials put them, and those tagged 2 moved as one body. The undoped stacks' and crystalline oxides' values were calculated beforehand in our DFT code, with the same PAW files. A threshold shift is the vacuum step of a blank, which is the same stack with a layer of HfO₂, less this stack's. The learned potential is poor for open 4f shells, so it melted Y in place of Dy, and only the DFT relaxation tells the two apart. There Dy is trivalent, with its 4f electrons held in the core, so their levels are left out of the gap.", "check_against_measurements": "This method missed its check: for six elements, differences between mean shifts were 0.32 V off, where 0.25 was allowed and predicting no change gives 0.44. That supports a large change's direction, and not its size. The other quantities are unchecked. Measured with Dy alone, in other stacks: about −0.25 V from a 1 nm cap, of which an unknown share reached the interface (Van Elshocht et al., Journal of Vacuum Science and Technology B 27, 209, 2009). No measured shift was compared for Po.", "limits": "There is no silicon channel, gate metal or fixed charge, and the layer was put at the interface by hand. The potentials have no explicit long-range electrostatics. PET-MAD's energies favour large dipoles more than r²SCAN's do, so it probably exaggerates differences between layers. The slab's free faces can set its gap. The melt's height is fixed by an assumed volume for each oxide, which the added thickness mostly repeats.", "note": "This is one small glass. Its step scatters from glass to glass by 0.6 to 1.2 V, depending on the layer, so only the mean of many is a prediction. A state's shares are as our DFT code divides it among the atoms, and another division would give other shares.", "caution": "Some of these results are doubtful; see the notes after them.", "zero_of_the_shifts": "The blank only adds HfO₂ to HfO₂, which should shift nothing, yet its vacuum step lies 0.26 ± 0.05 V from that of the stack with no layer, for an unknown cause. So the zero of these shifts is unsure by about that much, and those from the blank were mostly more negative than the measured ones.", "threshold_shift_of_all_cells_V": {"mean": -0.681, "standard_error": 0.073, "cells": 126, "mean_from_the_stack_with_no_layer": -0.402}, "r2SCAN": {"vacuum_step_hafnia_less_silica_eV": -0.79, "slab_gap_eV": 3.154, "highest_filled_state_shares": {"O": 0.94, "Si": 0.01, "Hf": 0.03, "Po": 0.01, "Dy": 0.02}, "lowest_empty_state_shares": {"O": 0.49, "Si": 0.04, "Hf": 0.01, "Po": 0.45, "Dy": 0.01}, "threshold_shift_V": -0.754, "largest_force_left_eV_per_angstrom": 0.121, "dopants": {"Dy": {"effective_coordination_number": 4.97, "oxygen_bond_angstrom": 2.248, "share_of_its_oxygens_on_Si": 0.47, "share_of_its_oxygens_on_Hf": 0.47}, "Po": {"effective_coordination_number": 3.58, "oxygen_bond_angstrom": 2.081, "share_of_its_oxygens_on_Si": 0.47, "share_of_its_oxygens_on_Hf": 0.47}}, "Si_O_Si_bridges": 39, "oxygens_on_one_Si": 18, "O_O_bonds": 0}, "structure_from_the_learned_potentials": {"cell_angstrom": [10.5, 10.5, 29.0], "elements": "O Si Si Si O O O Si O O O O O O O Si O O Si Si O O Si O O Si O O Si O Si O Si O Si O O O Si O O O O O Si Si O O O Si O O O O Si O O Si O O O O O Si O Si O Si Si Si O O O O O Hf O Hf O O Hf Hf Hf Hf Hf O O O Hf O O O O Hf O Hf O O O O O O O O O O O O O Hf O Hf Hf O Hf Hf O O O O Hf Hf O O O Hf O O Hf O Hf Hf Hf O O O Hf O O O O Hf O O O Po Po O O O O O O O Dy O O Po O Dy O Po Dy Dy O O", "tags": "1110101001101010110001001000111010000111111011110110101010000101001110101111211111112121212222212212122212221221222111112111222111222211221221211111111111111111111111", "positions_angstrom": [[4.83, 9.027, 12.576], [7.762, 9.352, 10.2], [1.744, 9.969, 10.668], [6.634, 8.382, 7.408], [5.602, 0.978, 11.898], [3.826, 2.789, 8.723], [7.643, 0.447, 10.253], [9.465, 2.589, 8.176], [0.504, 2.255, 7.712], [8.298, 1.766, 16.232], [1.497, 8.795, 9.544], [0.215, 10.23, 7.669], [3.049, 7.14, 11.269], [9.564, 5.928, 5.988], [3.243, 10.335, 11.086], [0.152, 10.073, 6.034], [9.812, 4.363, 11.572], [6.363, 2.738, 10.164], [8.408, 1.641, 5.739], [4.251, 2.934, 7.183], [5.741, 6.997, 7.41], [7.347, 0.351, 13.806], [5.97, 5.375, 7.331], [7.142, 5.053, 6.267], [6.775, 5.074, 11.513], [5.689, 0.572, 6.001], [8.088, 7.968, 6.865], [10.138, 7.206, 8.299], [9.526, 2.741, 11.414], [1.901, 5.175, 12.52], [6.048, 4.308, 10.247], [8.391, 1.663, 7.374], [3.285, 3.616, 10.071], [6.766, 9.087, 8.85], [2.854, 0.858, 6.047], [1.548, 0.157, 5.375], [4.211, 0.313, 5.331], [1.188, 0.786, 9.89], [0.134, 7.942, 9.61], [5.597, 6.301, 13.703], [4.518, 4.586, 10.543], [9.994, 0.461, 18.305], [2.153, 4.818, 9.881], [4.683, 4.481, 6.884], [8.169, 6.181, 19.305], [7.855, 9.396, 13.392], [7.529, 8.894, 11.795], [9.428, 2.474, 9.796], [3.076, 2.492, 6.122], [6.907, 1.579, 11.121], [0.496, 6.699, 10.658], [6.43, 4.784, 8.767], [9.276, 8.762, 10.018], [9.149, 4.119, 7.779], [6.517, 5.022, 13.195], [2.651, 0.53, 7.657], [9.507, 9.506, 13.62], [9.586, 7.378, 6.765], [9.504, 0.503, 5.34], [8.792, 3.213, 5.34], [6.974, 1.133, 5.15], [2.919, 2.668, 11.286], [6.045, 9.573, 6.495], [4.301, 0.053, 12.278], [5.433, 1.809, 7.038], [8.686, 4.574, 6.285], [1.679, 8.876, 14.272], [0.4, 8.72, 13.291], [1.98, 5.928, 11.092], [1.196, 0.878, 8.291], [0.149, 2.027, 12.297], [10.424, 8.464, 5.868], [8.266, 4.99, 20.414], [3.022, 2.501, 18.212], [8.219, 10.206, 19.851], [6.35, 7.3, 15.823], [10.008, 1.13, 22.034], [2.946, 3.852, 19.677], [4.799, 7.786, 20.146], [2.948, 10.421, 17.929], [4.821, 1.301, 18.269], [10.014, 3.959, 19.767], [10.083, 9.342, 19.667], [6.467, 9.206, 19.51], [6.508, 4.909, 23.423], [1.168, 2.54, 20.072], [4.759, 8.861, 23.787], [4.639, 5.019, 19.863], [4.759, 7.493, 22.317], [0.874, 5.763, 16.541], [3.003, 3.659, 21.837], [6.507, 6.377, 22.028], [10.011, 3.659, 21.84], [10.007, 4.908, 23.426], [3.005, 1.13, 22.032], [8.203, 1.408, 18.378], [4.754, 3.612, 23.788], [1.26, 8.858, 23.789], [9.539, 5.776, 18.501], [10.006, 6.378, 22.033], [4.74, 10.305, 19.755], [1.259, 3.611, 23.8], [1.256, 0.801, 23.85], [8.257, 0.804, 23.848], [7.787, 6.079, 16.192], [8.254, 6.056, 23.846], [6.514, 3.657, 21.84], [4.758, 0.802, 23.842], [2.966, 7.694, 18.221], [4.758, 2.243, 22.316], [6.515, 8.906, 21.834], [1.376, 1.218, 18.313], [1.257, 7.493, 22.314], [1.256, 6.054, 23.847], [8.258, 7.495, 22.315], [1.118, 6.69, 18.43], [6.068, 8.044, 17.786], [4.942, 5.916, 16.491], [6.42, 2.734, 18.178], [1.279, 7.798, 20.233], [10.007, 10.155, 23.42], [3.022, 9.133, 19.679], [1.37, 10.358, 19.889], [7.33, 8.309, 14.424], [3.009, 6.379, 22.032], [6.51, 10.158, 23.419], [10.01, 8.907, 21.833], [6.582, 0.193, 18.081], [6.41, 3.894, 19.798], [8.18, 7.652, 19.99], [1.257, 2.246, 22.323], [8.259, 2.247, 22.321], [3.006, 10.154, 23.419], [8.262, 3.613, 23.798], [8.243, 2.5, 20.142], [1.235, 5.08, 19.764], [3.006, 4.907, 23.424], [6.511, 1.129, 22.029], [2.975, 3.567, 15.086], [4.759, 6.055, 23.85], [8.261, 8.861, 23.79], [4.722, 6.512, 18.469], [3.007, 8.906, 21.832], [4.397, 8.402, 15.208], [8.093, 5.343, 13.621], [2.904, 5.378, 15.847], [9.886, 1.396, 14.995], [10.442, 8.244, 18.094], [3.002, 5.19, 17.93], [1.115, 1.004, 16.18], [8.054, 2.313, 12.017], [4.697, 1.086, 16.265], [0.858, 9.436, 11.898], [9.742, 3.126, 17.999], [9.417, 4.736, 16.321], [3.78, 0.754, 13.657], [10.413, 3.336, 14.83], [3.77, 7.48, 13.36], [5.978, 3.648, 13.743], [3.077, 10.172, 15.643], [10.444, 7.128, 13.246], [9.067, 6.191, 12.003], [1.895, 3.124, 13.096], [5.831, 1.671, 14.54], [4.751, 2.525, 20.175], [6.741, 5.695, 18.699]]}, "structure_after_r2SCAN": {"cell_angstrom": [10.5, 10.5, 29.0], "elements": "O Si Si Si O O O Si O O O O O O O Si O O Si Si O O Si O O Si O O Si O Si O Si O Si O O O Si O O O O O Si Si O O O Si O O O O Si O O Si O O O O O Si O Si O Si Si Si O O O O O Hf O Hf O O Hf Hf Hf Hf Hf O O O Hf O O O O Hf O Hf O O O O O O O O O O O O O Hf O Hf Hf O Hf Hf O O O O Hf Hf O O O Hf O O Hf O Hf Hf Hf O O O Hf O O O O Hf O O O Po Po O O O O O O O Dy O O Po O Dy O Po Dy Dy O O", "tags": "1110101001101010110001001000111010000111111011110110101010000101001110101111211111112121212222212212122212221221222111112111222111222211221221211111111111111111111111", "positions_angstrom": [[4.887, 8.985, 12.329], [7.752, 9.256, 10.2], [1.704, 9.931, 10.615], [6.634, 8.382, 7.408], [5.491, 1.017, 11.745], [3.826, 2.789, 8.723], [7.698, 0.343, 10.383], [9.465, 2.589, 8.176], [0.504, 2.255, 7.712], [7.836, 1.709, 15.876], [1.493, 8.784, 9.467], [0.215, 10.23, 7.669], [3.123, 7.145, 11.018], [9.564, 5.928, 5.988], [3.211, 10.29, 10.965], [0.152, 10.073, 6.034], [10.011, 4.132, 11.715], [6.451, 2.646, 10.026], [8.408, 1.641, 5.739], [4.251, 2.934, 7.183], [5.741, 6.997, 7.41], [7.21, 0.203, 13.548], [5.97, 5.375, 7.331], [7.142, 5.053, 6.267], [6.819, 4.943, 11.449], [5.689, 0.572, 6.001], [8.088, 7.968, 6.865], [10.138, 7.206, 8.299], [9.486, 2.57, 11.403], [1.962, 5.278, 12.408], [6.055, 4.189, 10.203], [8.391, 1.663, 7.374], [3.248, 3.574, 10.057], [6.766, 9.087, 8.85], [2.854, 0.858, 6.047], [1.548, 0.157, 5.375], [4.211, 0.313, 5.331], [1.116, 0.756, 9.881], [0.144, 7.932, 9.595], [5.56, 6.226, 13.494], [4.542, 4.394, 10.637], [9.494, 0.229, 17.859], [2.226, 4.838, 9.758], [4.683, 4.481, 6.884], [7.691, 5.998, 18.961], [7.733, 9.218, 13.282], [7.474, 8.624, 11.712], [9.388, 2.453, 9.785], [3.076, 2.492, 6.122], [6.876, 1.523, 11.094], [0.525, 6.656, 10.579], [6.43, 4.784, 8.767], [9.281, 8.715, 10.025], [9.149, 4.119, 7.779], [6.513, 4.93, 13.131], [2.651, 0.53, 7.657], [9.394, 9.354, 13.482], [9.586, 7.378, 6.765], [9.504, 0.503, 5.34], [8.792, 3.213, 5.34], [6.974, 1.133, 5.15], [2.682, 2.645, 11.199], [6.045, 9.573, 6.495], [4.278, 0.002, 12.15], [5.433, 1.809, 7.038], [8.686, 4.574, 6.285], [1.54, 8.642, 14.171], [0.29, 8.569, 13.179], [2.039, 5.957, 10.943], [1.196, 0.878, 8.291], [0.008, 1.695, 12.263], [10.424, 8.464, 5.868], [7.779, 4.815, 20.077], [2.52, 2.38, 17.883], [7.756, 10.057, 19.526], [6.043, 7.178, 15.639], [9.511, 0.951, 21.673], [2.449, 3.721, 19.334], [4.29, 7.634, 19.802], [2.524, 10.338, 17.619], [4.32, 1.172, 18.018], [9.546, 3.772, 19.421], [9.598, 9.159, 19.296], [5.988, 9.06, 19.234], [6.011, 4.73, 23.061], [0.687, 2.38, 19.751], [4.262, 8.682, 23.426], [4.154, 4.862, 19.522], [4.262, 7.314, 21.955], [0.407, 5.661, 16.185], [2.507, 3.48, 21.475], [6.011, 6.198, 21.667], [9.514, 3.48, 21.478], [9.51, 4.729, 23.064], [2.509, 0.951, 21.67], [7.724, 1.207, 18.042], [4.258, 3.433, 23.426], [0.764, 8.679, 23.427], [9.048, 5.543, 18.152], [9.51, 6.199, 21.671], [4.257, 10.152, 19.473], [0.763, 3.432, 23.438], [0.76, 0.622, 23.488], [7.761, 0.625, 23.487], [7.325, 5.801, 15.937], [7.757, 5.877, 23.485], [6.018, 3.478, 21.478], [4.262, 0.623, 23.48], [2.477, 7.586, 17.85], [4.262, 2.064, 21.954], [6.018, 8.727, 21.472], [0.84, 1.123, 17.962], [0.76, 7.314, 21.953], [0.76, 5.875, 23.485], [7.762, 7.316, 21.953], [0.635, 6.541, 18.09], [5.67, 7.896, 17.545], [4.485, 5.882, 16.157], [5.98, 2.589, 17.839], [0.778, 7.659, 19.86], [9.511, 9.976, 23.058], [2.53, 9.009, 19.328], [0.86, 10.215, 19.492], [7.21, 8.21, 14.379], [2.513, 6.2, 21.671], [6.013, 9.979, 23.057], [9.513, 8.728, 21.471], [6.093, 0.037, 17.787], [5.932, 3.748, 19.448], [7.715, 7.466, 19.65], [0.76, 2.066, 21.962], [7.763, 2.068, 21.96], [2.51, 9.975, 23.057], [7.766, 3.434, 23.437], [7.805, 2.338, 19.75], [0.745, 4.931, 19.419], [2.51, 4.728, 23.062], [6.015, 0.95, 21.668], [2.588, 3.563, 14.861], [4.263, 5.876, 23.488], [7.764, 8.682, 23.428], [4.24, 6.373, 18.16], [2.51, 8.727, 21.47], [4.26, 8.384, 14.936], [8.106, 5.275, 13.516], [2.452, 5.388, 15.534], [9.541, 1.274, 14.695], [9.883, 8.023, 17.74], [2.533, 5.091, 17.596], [0.749, 0.872, 15.813], [7.983, 2.32, 12.004], [4.352, 1.049, 16.022], [0.836, 9.311, 11.823], [9.529, 2.875, 17.636], [9.029, 4.544, 15.992], [3.7, 0.594, 13.52], [10.066, 3.19, 14.533], [3.814, 7.459, 13.094], [5.988, 3.566, 13.709], [2.822, 10.094, 15.385], [10.3, 6.992, 13.097], [9.093, 5.959, 11.86], [1.564, 3.202, 12.94], [5.826, 1.592, 14.58], [4.276, 2.378, 19.818], [6.244, 5.542, 18.38]]}, "notes_on_the_results": {"known_limit": "Where our DFT code holds a lanthanide's 4f shell in the core, it uses pslibrary's PAW files with an added f projector. That projector was set by agreement with VASP, so a repeat in VASP isn't wholly independent. "}, "run_times": ["melt and quench of 2 cells with the learned potential PET-MAD, 64 runs (166 atoms): 2,064 to 7,037 s each on 4 vCPUs (AMD EPYC, Intel Xeon).", "r²SCAN relaxation in our DFT code, 128 runs (166 atoms): 518 to 2,985 s each on 16 vCPUs (AMD EPYC, Intel Xeon).", "HSE06 single point in our DFT code, 4 runs (166 atoms): 875 to 1,582 s each on 16 vCPUs (AMD EPYC, Intel Xeon)."]}